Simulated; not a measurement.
{"formula": "VPO4", "space_group": "Cmcm", "property": "Raman spectrum", "method": {"name": "harmonic modes at Γ, from force constants by displacements in r²SCAN+U", "program": "The DFT code, with our own scripts for the modes and their symmetries", "known_error": "In our tests on 11 magnets with a gap, ten of them with a U, half of 62 measured Raman lines were met within 1.2%, and nine in ten within 3.8%."}, "notes": ["Only a few kinds of bond are examined in naming a mode's motion, so it may also stretch others.", "Scattering by magnons is left out.", "The remaining notes are on the crystal's structure and ground state.", "In our tests on oxides, the gap in r²SCAN with a U missed measured ones by 0.5 eV on average, and was about as often too wide as too narrow.", "r²SCAN+U can choose the wrong magnetic order, or give one to a crystal that really has none."], "values": {"lines_allowed_by_symmetry": 15, "strongest_line_cm-1": null, "strongest_line_percent_of_area": null, "strongest_line_efficiency_1e-9_per_cm_per_sr": null, "total_efficiency_1e-9_per_cm_per_sr": null, "lines": [{"frequency_cm-1": 196, "symmetry": "B3g", "kinetic_energy_and_motion": "O 67%, P 33%; shifts PO₄ groups"}, {"frequency_cm-1": 216, "symmetry": "B1g", "kinetic_energy_and_motion": "O 99%; turns PO₄ groups"}, {"frequency_cm-1": 275, "symmetry": "B1g", "kinetic_energy_and_motion": "O 67%, P 33%; shifts PO₄ groups"}, {"frequency_cm-1": 280, "symmetry": "B2g", "kinetic_energy_and_motion": "O 100%; turns PO₄ groups"}, {"frequency_cm-1": 297, "symmetry": "Ag", "kinetic_energy_and_motion": "O 72%, P 28%; shifts PO₄ groups"}, {"frequency_cm-1": 436, "symmetry": "B3g", "kinetic_energy_and_motion": "O 91%; turns PO₄ groups"}, {"frequency_cm-1": 468, "symmetry": "Ag", "kinetic_energy_and_motion": "O 96%; bends PO₄ groups"}, {"frequency_cm-1": 480, "symmetry": "B2g", "kinetic_energy_and_motion": "O 100%; bends PO₄ groups"}, {"frequency_cm-1": 547, "symmetry": "Ag", "kinetic_energy_and_motion": "O 71%, P 29%; bends PO₄ groups"}, {"frequency_cm-1": 558, "symmetry": "B1g", "kinetic_energy_and_motion": "O 76%, P 24%; bends PO₄ groups"}, {"frequency_cm-1": 680, "symmetry": "B3g", "kinetic_energy_and_motion": "O 84%, P 16%; bends PO₄ groups"}, {"frequency_cm-1": 872, "symmetry": "B1g", "kinetic_energy_and_motion": "O 58%, P 42%; stretches P–O antisymmetrically"}, {"frequency_cm-1": 950, "symmetry": "Ag", "kinetic_energy_and_motion": "O 81%, P 19%; stretches P–O"}, {"frequency_cm-1": 1039, "symmetry": "Ag", "kinetic_energy_and_motion": "O 81%, P 19%; stretches P–O"}, {"frequency_cm-1": 1138, "symmetry": "B3g", "kinetic_energy_and_motion": "O 58%, P 42%; stretches P–O antisymmetrically"}], "optical_modes_by_where_symmetry_allows_them": {"Raman": "5Ag + 4B1g + 2B2g + 4B3g", "infrared": "5B1u + 6B2u + 4B3u", "neither Raman nor infrared": "3Au"}}, "structure": {"cell": {"a": 5.25, "b": 7.811, "c": 6.296}, "sites": [["V", "4a", 0, 0, 0], ["P", "4c", 0, 0.3504, 0.25], ["O", "8f", 0, 0.2438, 0.0483], ["O", "8g", 0.2431, 0.4659, 0.25]], "relaxed_in": "r²SCAN+U (U = 1 eV on V)", "starting_structure": "a measured one from the Crystallography Open Database"}, "ground_state": {"method": "r²SCAN+U", "program": "dft", "energy_above_hull_meV_per_atom": 0, "magnetic_order": "antiferromagnetic"}, "notes_on_the_results": {"notes": ["The lines' areas aren't calculated. The DFT code gives a magnet's only in a GGA, and in PBEsol without a U this one has no gap, or almost none.", "A separate calculation of its harmonic spectrum, by frozen waves, found no imaginary mode at its own wavevectors."]}, "run_times": {"this_property": ["r²SCAN+U finite-difference Γ-point phonons with their ground state (24 atoms, 72 k-points, spin-polarised): 4.2 min on 16 vCPUs (AMD EPYC).", "PBEsol single point (24 atoms, 36 k-points, spin-polarised): 13 s on 4 vCPUs (Intel Xeon).", "Together these used 68 vCPU-minutes."]}}